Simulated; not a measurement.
{"material": "amorphous Ge₄₃Ag₁₉Te₃₈", "nominal_atomic_percent": {"Ag": 19.0, "Ge": 43.0, "Te": 38.0}, "how_its_cells_were_made": "The learned potential PET-MAD-S 1.6 cooled 6 melts of about 100 atoms (starting temperature 900 to 1100 K) at 7.3 to 8.6 K/ps, under 1 GPa and with its pressure corrected to DFT's, to 45% of their starting temperature, and then to 300 K in a few ps. VASP, in r²SCAN+rVV10 without spin, then relaxed each glass's atoms and volume at 0 K. The melts were cooled under a load, which was chosen to bring six trial glasses near their measured densities. So fast a quench leaves more disorder than a real glass has, and the composition may really crystallise or unmix.", "cell": "Number 3 of 6. One cell's values scatter about the glass's.", "atoms_in_the_cell": {"Ag": 18, "Ge": 42, "Te": 37}, "structure": {"method": "A learned potential's quench, last relaxed in r²SCAN+rVV10 by our DFT code.", "cubic_cell_side_angstrom": 13.742, "positions_angstrom": {"Ag": [[13.48, 8.9, 10.99], [6.45, 0.81, 11.43], [9.15, 11.49, 8.47], [5.93, 7.02, 1.75], [11.17, 12.05, 13.38], [12.47, 5.59, 11.99], [8.67, 7.72, 0.67], [12.28, 3.04, 10.71], [9.2, 9.8, 3.25], [8.02, 5.16, 1.62], [12.02, 8.05, 13.48], [10.74, 4.84, 9.16], [3.67, 8.11, 0.4], [5.58, 4.67, 9.2], [0.45, 1.22, 9.71], [9.4, 4.28, 6.76], [7.94, 12.41, 2.92], [4.09, 10.92, 7.51]], "Ge": [[7.29, 6.88, 5.8], [2.88, 4.41, 12.55], [5.7, 13.6, 9.09], [3.42, 2.98, 3.51], [2.71, 1.87, 12.79], [6.38, 6.62, 12.97], [1.33, 11.39, 0.75], [0.45, 10.7, 7.62], [13.55, 13.22, 7.95], [3.94, 11.72, 1.09], [10.15, 9.24, 7.83], [12.89, 7.4, 2.37], [5.82, 3.06, 7.12], [10.58, 1.1, 10.0], [0.14, 4.93, 1.99], [2.67, 12.39, 10.69], [7.19, 3.0, 10.33], [13.66, 11.3, 2.92], [6.7, 10.41, 11.65], [5.38, 13.33, 5.02], [1.62, 4.35, 9.03], [11.6, 7.37, 4.64], [13.36, 2.21, 1.88], [10.73, 3.6, 12.67], [5.3, 9.69, 1.59], [8.25, 6.65, 11.39], [5.19, 4.32, 2.02], [12.56, 9.0, 8.41], [1.39, 8.89, 6.06], [3.13, 13.64, 8.5], [11.39, 7.27, 9.86], [9.46, 6.82, 7.67], [3.75, 8.28, 6.93], [9.29, 1.9, 4.47], [10.1, 1.58, 0.26], [0.78, 12.51, 12.31], [9.02, 2.65, 8.72], [9.02, 4.36, 11.16], [13.34, 2.36, 4.37], [5.23, 4.75, 11.79], [11.81, 0.17, 1.45], [5.31, 10.0, 4.04]], "Te": [[8.26, 2.45, 1.99], [1.25, 8.86, 3.38], [12.49, 11.54, 10.99], [3.69, 1.82, 5.91], [9.93, 8.7, 11.56], [4.83, 12.35, 12.33], [10.87, 5.59, 0.72], [7.7, 10.38, 0.82], [7.05, 4.27, 5.13], [5.53, 2.71, 13.49], [5.46, 13.68, 2.25], [7.34, 0.8, 7.26], [13.45, 6.95, 6.86], [2.11, 1.26, 1.9], [13.7, 1.27, 12.49], [11.54, 10.14, 1.6], [6.48, 11.05, 8.92], [3.45, 5.63, 7.65], [2.27, 10.01, 9.53], [7.19, 7.14, 9.04], [1.29, 5.98, 11.09], [0.44, 0.14, 5.42], [2.78, 5.56, 1.19], [4.9, 8.38, 11.61], [10.45, 13.37, 3.67], [1.35, 4.47, 4.45], [13.12, 3.42, 8.06], [7.41, 10.78, 5.28], [10.85, 13.45, 7.69], [11.2, 3.85, 4.61], [4.81, 7.43, 4.5], [11.24, 9.88, 5.4], [8.93, 7.0, 3.64], [9.08, 13.63, 12.15], [1.14, 8.96, 13.42], [3.29, 11.51, 4.91], [3.2, 2.33, 9.85]]}}, "density": {"method": "The volume that VASP's r²SCAN+rVV10 gave after the learned potential's quench.", "known_error": "It was about 4% under the measured density in 32 chalcogenide glasses and films.", "g_per_cm3": 6.22}, "thermal_conductivity": {"method": "Calculated by the harmonic theory of Allen and Feldman, in r²SCAN+rVV10 without spin, by our plane-wave PAW DFT code. That relaxed the cell's atoms again at its volume, to 0.003 eV/Å, and found its force constants by perturbation theory, at 420 eV and Γ. They were interpolated to 4×4×4 wavevectors. The long-ranged forces of the Born charges are left out in this cell, where the filled and empty levels at that k-point, which may be a defect's, lie within 0.5 eV, and the levels there are smeared by 0.05 eV. A mode's diffusivity sums its couplings to the others by the heat flux, and we gave that sum's delta function a Gaussian's standard deviation of 0.35 meV, which is four spacings of the lower half of the modes. The modes have Bose–Einstein statistics, and the structure is frozen at every temperature. Anharmonicity, the long free paths of sound waves, any electrons' heat and a film's interfaces are left out.", "known_error": "It usually reads low, and it failed its check on changes. For about 35 chalcogenide glasses and films at room temperature, it gave a median of about 0.75 of the measured value, and 0.6 to 1.15 for eight in ten. Most bulk selenides read about 0.7, as did Ge₂Sb₂Te₅, the best-measured film, while one laboratory's films and two Te-rich glasses mostly read high. It followed the changes among bulk Ge–Ga–Se glasses, but among like tellurides it did worse than assuming none. Other temperatures are unchecked, and many such glasses soften or crystallise below 600 K.", "at_300_k_w_per_m_k": 0.187, "along_x_y_and_z_at_300_k_w_per_m_k": [0.2, 0.175, 0.187], "by_temperature_w_per_m_k": {"100 K": 0.173, "150 K": 0.181, "200 K": 0.185, "250 K": 0.186, "300 K": 0.187, "400 K": 0.188, "500 K": 0.189, "600 K": 0.189}}, "run_times": ["r²SCAN+rVV10 relaxation, perturbation theory and Allen–Feldman sums in our DFT code (97 atoms): 3,061 s on 16 vCPUs (AMD EPYC)."]}